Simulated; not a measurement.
{"formula": "Cu2ScTe3", "space_group": "C2/m", "property": "Bader charges", "method": {"name": "r²SCAN+rVV10, with Bader's analysis of the density", "program": "our DFT code", "known_error": "In our tests on over 100 crystals, our DFT code's and VASP's mean charges of an element differed by 0.01 e in the median, and by about 0.3 e at most, in perchlorates, where our DFT code's match a calculation with all the electrons."}, "notes": ["Sites are numbered by element in the order of the structure's list, and are given only where an element's atoms differ by 0.05 e or more.", "A Bader charge is not an oxidation state: in a salt it's usually smaller, and in an alloy it also counts how the atoms share the space.", "Our own script averages the atoms' charges, and gives any maximum of the density on a bond between two like atoms of a non-metal or metalloid to those atoms.", "Electrons between the atoms, as in an electride, count as an atom's unless the density has a maximum there.", "The values leave out spin–orbit coupling."], "structure": {"cell": {"a": 20.52, "b": 3.982, "c": 7.3, "beta": 98.03}, "sites": [["Cu", "4i", 0.0461, 0, 0.1503], ["Cu", "4i", 0.2882, 0, 0.5788], ["Sc", "4i", 0.348, 0, 0.9561], ["Te", "4i", 0.0794, 0, 0.8232], ["Te", "4i", 0.251, 0, 0.2272], ["Te", "4i", 0.4147, 0, 0.6371]], "relaxed_in": "r²SCAN+rVV10", "starting_structure": "a calculated one from the Alexandria database"}, "values": {"mean_charges_e": {"Cu": 0.14, "Sc": 1.63, "Te": -0.63}, "charges_of_unlike_sites_e": {"Te1": -0.7, "Te2": -0.77, "Te3": -0.42}, "mean_basin_volumes_Å3": {"Cu": 15.2, "Sc": 11.4, "Te": 35.3}}, "ground_state": {"method": "r²SCAN+rVV10", "program": "our DFT code", "energy_above_hull_meV_per_atom": 9, "magnetic_order": "none"}, "run_times": {"this_property": ["Our DFT code, r²SCAN+rVV10 single point with Bader charges (12 atoms, 360 k-points): 28 s on 16 vCPUs (AMD EPYC)."]}}